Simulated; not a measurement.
{"formula": "Rb2NaCrH6", "space_group": "Fm-3m", "property": "altermagnetism and spin splitting", "method": {"name": "r²SCAN", "program": "dft", "known_error": "Its classing of a given order agreed with a second analysis for all 137 antiferromagnets in our tests, so it is as sure as the calculated order and structure."}, "notes": ["The remaining notes are on the crystal's structure and ground state.", "r²SCAN can choose the wrong magnetic order, or give one to a crystal that really has none."], "caution": "The crystal's structure or ground state is in some doubt; see the notes after the results.", "structure": {"cell": {"a": 8.357}, "sites": [["Rb", "8c", 0.25, 0.25, 0.25], ["Na", "4a", 0, 0, 0], ["Cr", "4b", 0.5, 0.5, 0.5], ["H", "24e", 0.2886, 0, 0]], "relaxed_in": "r²SCAN", "starting_structure": "a calculated one from the Alexandria database"}, "values": {"is_altermagnet": false, "largest_spin_moment_within_a_sphere_μB": 2.22}, "ground_state": {"method": "r²SCAN", "program": "dft", "energy_above_hull_meV_per_atom": 0, "magnetic_order": "antiferromagnetic"}, "notes_on_the_results": {"notes": ["In the calculated order, spins are opposed in 2/3 of the Cr–Cr pairs at 5.91 Å and in none at 8.36 Å. The real crystal's pattern can be another.", "It isn't an altermagnet, since a translation takes one spin's atoms to the other's, which makes the two spins' bands the same at every k-point. None of the orders that were searched is one.", "The remaining notes are on the crystal's structure and ground state.", "Without a U, the gap in r²SCAN of a compound with moments on an open d shell can be several times too narrow."]}}